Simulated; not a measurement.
{"formula": "TlInAl2Br8", "space_group": "R-3", "property": "refractive index and optical absorption", "method": {"name": "r²SCAN with spin–orbit coupling, by independent particles, with the shift that would give HSE06's gap without the coupling, and without excitons, local fields or phonons", "program": "dft", "known_error": "In our tests it missed 15 measured gaps of compounds of Tl, Pb or Bi by 0.4 eV on average, mostly too low, and eight refractive indices were 4% too high."}, "notes": ["Each transition is smeared by 0.1 eV, which limits how well an onset is placed.", "In our tests on five halides of Tl or Pb, HSE06's gap with the coupling was 0.4 to 1.0 eV narrower than the measured one.", "The remaining notes are on the crystal's structure and ground state.", "Without spin–orbit coupling, the gap in r²SCAN+rVV10 of a halide of Tl or Pb is typically about 10% too narrow.", "With spin–orbit coupling a gap in r²SCAN+rVV10 is usually too narrow, so it needn't be nearer the real one than the gap without."], "structure": {"cell": {"a": 6.988, "c": 28.116}, "sites": [["Tl", "3a", 0, 0, 0], ["In", "3b", 0, 0, 0.5], ["Al", "6c", 0, 0, 0.2594], ["Br", "6c", 0, 0, 0.3409], ["Br", "18f", -0.0066, 0.3953, 0.4351]], "relaxed_in": "r²SCAN+rVV10", "starting_structure": "a calculated one from the Alexandria database"}, "values": {"refractive_index_at_long_wavelengths": 1.92, "electronic_permittivity": 3.68, "refractive_index_at_589_nm": 1.98, "refractive_index_at_589_nm_by_polarisation": {"across c": 1.97, "along c": 1.99}, "birefringence_at_long_wavelengths": 0.013, "birefringence_at_589_nm": 0.016, "abbe_number": 21, "onset_of_direct_absorption_at_1_per_μm_eV": 3.95, "onset_above_band_gap_eV": 0.04, "onset_of_direct_absorption_at_10_per_μm_eV": 4.67, "direct_absorption_at_589_nm_per_μm": 0, "efficiency_of_an_ideal_solar_cell_0.5_μm_thick_by_direct_absorption_percent": 0.0}, "ground_state": {"method": "r²SCAN+rVV10", "program": "dft", "energy_above_hull_meV_per_atom": 15, "magnetic_order": "none"}, "notes_on_the_results": {"notes": ["Every transition is moved up by 0.49 eV, which without the coupling would make the least direct gap 4.45 eV, as in HSE06. The coupling narrows r²SCAN's least direct gap by 0.50 eV, to 3.46 eV, which the shift makes 3.95 eV. It narrows r²SCAN's band gap by 0.44 eV, and the same change turns the 4.35 eV in HSE06 into 3.91 eV.", "Up to 11 eV, the mean ε₂, smoothed by 0.1 eV, has peaks of 0.50 at 4.2 eV, 3.9 at 5.2 eV, 3.7 at 7.0 eV and 4.5 at 8.6 eV.", "Without the coupling, by the same functional and shift, absorption would reach 1 per μm at 4.45 eV, which is 0.10 eV above its band gap of 4.35 eV; the index at 589 nm would be 1.97; the Abbe number would be 22.1; a film's efficiency would be 0.0%."]}, "run_times": {"this_property": ["r²SCAN single point, 2 runs (12 atoms): 6 s (25 k-points) and 7 s (108 k-points) on 4 vCPUs.", "r²SCAN single point with band energies (12 atoms, 25 k-points, bands at 52 k-points): 8 s on 16 vCPUs (Intel Xeon).", "r²SCAN single point with band energies, 2 runs (12 atoms, 25 k-points): 7 s (bands at 30 k-points) and 8 s (bands at 34 k-points) on 4 vCPUs (AMD EPYC).", "HSE06 single point with band energies (12 atoms, 16 k-points, bands at 5 k-points): 17 s on 16 vCPUs (Intel Xeon).", "r²SCAN+SOC single point with band energies (12 atoms, 25 k-points, with a search for the band edges over many further k-points): 18 s on 16 vCPUs (Intel Xeon).", "r²SCAN+SOC single point with independent-particle optics (12 atoms, 49 k-points, 1,323-point k-mesh for the optics, 226 bands): 7.7 min on 16 vCPUs (Intel Xeon).", "r²SCAN single point with independent-particle optics (12 atoms, 49 k-points, 1,323-point k-mesh for the optics, 113 bands): 49 s on 16 vCPUs (Intel Xeon).", "r²SCAN single point with independent-particle optics (12 atoms, 49 k-points, 113 bands, k·p interpolation between the k-points): 26 s on 4 vCPUs (AMD EPYC).", "Together these used 2.5 vCPU-hours."]}}